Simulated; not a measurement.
{"formula": "Nb9PdAs7", "space_group": "P-6", "property": "surface energy and work function", "of": {"face": "(2 1 -3 0)", "terminations": ["Nb2As, with As at 0.33 Å beneath it as cut", "As, with As at 0.22 Å and Nb at 0.33 Å beneath it as cut"]}, "method": {"name": "r²SCAN on a slab", "program": "dft", "known_error": "In our r²SCAN tests, work functions were 0.2 eV too low on average and up to 0.7 (37 faces of 16 crystals), and five elements' mean surface energies within 21% of measurement; compounds' are untested."}, "notes": ["The surface stress is rough: in our test on one face of a metal, it went from 0.8 to 1.9 N/m with the mesh and the thickness.", "The cut breaks 19.0 Nb–As (2.61 to 2.83 Å), 17.7 Nb–Nb (3.04 to 3.43 Å), 3.8 Nb–Pd (2.96 to 3.19 Å) and 1.9 Pd–As (2.53 to 2.76 Å) bonds per nm², for the two new faces together.", "The slab's two sides differ, so its energy and stress are their means, and any pair of numbers is in the order of the terminations.", "The slab is bare and stoichiometric. A learned potential (PET-OMat) chose its cut and starting positions, from which r²SCAN relaxed it, with its middle held. A reconstruction may have been missed, and no other thickness was tried."], "values": {"mean_surface_energy_J_per_m2": 1.84, "work_function_eV": [4.01, 4.33], "mean_tensile_surface_stress_averaged_over_directions_N_per_m": 0.2, "outer_atoms_move_out_from_slab_middle_A": [{"Nb": -0.25, "As": -0.12}, {"As": 0.09}]}, "structure": {"cell": {"a": 16.726, "c": 3.569}, "sites": [["Nb", "3j", 0.018, 0.4681, 0], ["Nb", "3j", 0.2064, 0.6707, 0], ["Nb", "3j", 0.3624, 0.34, 0], ["Nb", "3j", 0.4056, 0.1601, 0], ["Nb", "3j", 0.5782, 0.3786, 0], ["Nb", "3k", 0.0084, 0.3124, 0.5], ["Nb", "3k", 0.046, 0.1335, 0.5], ["Nb", "3k", 0.1312, 0.7787, 0.5], ["Nb", "3k", 0.2612, 0.1716, 0.5], ["Pd", "3k", 0.18, 0.5181, 0.5], ["As", "1a", 0, 0, 0], ["As", "1d", "1/3", "2/3", 0.5], ["As", "1f", "2/3", "1/3", 0.5], ["As", "3j", 0.0433, 0.8232, 0], ["As", "3j", 0.1396, 0.4005, 0], ["As", "3j", 0.2188, 0.0396, 0], ["As", "3k", 0.0706, 0.5986, 0.5], ["As", "3k", 0.4471, 0.2918, 0.5], ["As", "3k", 0.4902, 0.1122, 0.5]], "relaxed_in": "r²SCAN", "starting_structure": "a measured one from the Crystallography Open Database", "slab": {"atoms": 102, "thickness_A": 10.9, "surface_cell": {"a": 3.57, "b": 44.25, "gamma": 90.0}}}, "ground_state": {"method": "r²SCAN", "program": "dft", "energy_above_hull_meV_per_atom": 36, "magnetic_order": "none"}, "notes_on_the_results": {"notes": ["Another cut of this face gives 1.8 J/m², as the mean of its two sides."]}, "run_times": {"this_property": ["The learned potential PET-OMat, first guess at the structure, which DFT may not use (51 atoms): 12 s on 4 vCPUs (AMD EPYC).", "The learned potential PET-OMat, screening and relaxations of candidate slabs, 3 runs (at most 112 atoms): from 2.1 min (1 face) to 5.6 min (4 faces) on 16 vCPUs (AMD EPYC), summing to 9.8 min.", "r²SCAN relaxation in a fixed cell, 6 runs (cell with vacuum): from 2.4 min (51 atoms, 33 k-points, 7 steps) to 7.8 min (102 atoms, 22 k-points, 7 steps) on 16 vCPUs (AMD EPYC), summing to 34 min.", "r²SCAN single point, 9 runs: from 1.7 min (51 atoms, 64 k-points, cell with vacuum) to 9.9 min (102 atoms, 32 k-points, cell with vacuum) on 16 vCPUs, summing to 48 min.", "Together these used 24 vCPU-hours.", "These runs were for 6 cuts of its faces together."]}}